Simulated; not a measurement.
{"formula": "Tl2PbMnCl8", "space_group": "P2/m", "property": "relaxed structure and formation energy", "method": {"name": "r²SCAN+U+rVV10 (U = 1.7 eV on Mn)", "program": "dft", "known_error": "On oxides and halides with a U in our tests, it missed measured formation enthalpies by 0.03 eV per atom and volumes by 2% on average. Its competing phases and elements may have used any of our builds. Put on one zero, their energies agreed within 0.13 meV per atom in nine of ten, but about one magnetic run in fifty ended in another state."}, "notes": ["A learned potential took the relaxation's first steps, and DFT finished it. No distortion of lower symmetry was looked for, except any that an order of spins or orbitals brings, so the crystal may be unstable against one.", "The values with spin–orbit coupling rest on a further run, with no atom moved and the spins started along c. All the others leave it out. In our tests on four compounds of Pb, formation energies lay 0.12 eV per atom below measured enthalpies on average without the coupling, and 0.03 below with it.", "The hull is built from a list of measured and predicted phases of these elements, in the same method. Most of those were relaxed by a learned potential and then loosely by DFT, which in a few left the potential's cell as it was.", "The energies of the metals with a U, and of O₂, F₂ and Cl₂, each have a shift that is fitted to measured formation enthalpies.", "The states at the Fermi level are averaged over about 0.1 eV.", "A label such as Cl1 counts that element's sites, in the structure's order.", "The formation energy is relative to hcp Tl, fcc Pb, Mn's fitted energy and Cl₂'s fitted energy.", "Our list of phases has no other structure of this formula, so none was compared.", "r²SCAN+U+rVV10 can choose the wrong magnetic order, or give one to a crystal that really has none."], "caution": "Some of these results are doubtful; see the notes after them.", "structure": {"cell": {"a": 6.207, "b": 8.349, "c": 6.505, "beta": 89.84}, "sites": [["Tl", "2i", 0, 0.2678, 0], ["Pb", "1g", 0.5, 0, 0.5], ["Mn", "1h", 0.5, 0.5, 0.5], ["Cl", "2m", 0.2304, 0, 0.1443], ["Cl", "2n", 0.2734, 0.5, 0.1834], ["Cl", "4o", 0.267, 0.2801, 0.6444]], "relaxed_in": "r²SCAN+U+rVV10 (U = 1.7 eV on Mn)", "before_relaxation": {"source": "a calculated one from the Alexandria database", "space_group": "P2/m", "cell": {"a": 6.598, "b": 8.275, "c": 7.069, "beta": 90.66}, "sites": [["Tl", "2i", 0, 0.2687, 0], ["Pb", "1g", 0.5, 0, 0.5], ["Mn", "1h", 0.5, 0.5, 0.5], ["Cl", "2m", 0.2339, 0, 0.1805], ["Cl", "2n", 0.3256, 0.5, 0.2237], ["Cl", "4o", 0.2872, 0.301, 0.6172]]}}, "values": {"formation_energy_eV_per_atom": -1.128, "energy_above_hull_meV_per_atom": 121, "band_gap_eV": 0.0, "states_at_fermi_level_per_eV_per_atom": 0.27, "unenhanced_sommerfeld_coefficient_mJ_per_K2_per_mol_of_atoms": 0.64, "density_g_per_cm3": 4.7, "volume_Å3_per_atom": 28.09, "magnetic_order": "antiferromagnetic", "kind_of_order_is_decided_in_this_method": true, "net_moment_μB_per_formula_unit": 0.0, "formation_energy_with_spin_orbit_eV_per_atom": -1.078, "band_gap_with_spin_orbit_eV": 0.0, "states_at_fermi_level_with_spin_orbit_per_eV_per_atom": 0.27, "dimensions_of_bonding": 3, "is_polar": false, "nearest_neighbours_Å": {"Mn–Cl": 2.5, "Tl–Cl": 2.82, "Pb–Cl": 2.86}, "neighbours": {"Tl": "6 Cl (2 at 2.82 and 4 at 2.84 Å) [TlCl₆ octahedron, angles 75 to 96°]", "Pb": "6 Cl (2 at 2.86 and 4 at 2.90 Å) [PbCl₆ octahedron, angles 73 to 107°]", "Mn": "6 Cl (2 at 2.50 and 4 at 2.52 Å) [MnCl₆ octahedron, angles 86 to 94°]", "Cl1": "2 Tl at 2.82 Å and 1 Pb at 2.86 Å", "Cl2": "1 Mn at 2.50 Å and 2 Tl at 2.84 Å", "Cl3": "1 Mn at 2.52 Å, 1 Tl at 2.84 Å and 1 Pb at 2.90 Å"}, "shortest_distances_of_other_pairs_Å": {"Tl–Tl": 3.88}, "lowest_mixture_of_other_formulas": [{"formula": "TlMnCl3", "space_group": "Pnma", "share_of_atoms": 0.417, "formation_energy_eV_per_atom": -1.48, "structure_is_from": "the Materials Project"}, {"formula": "TlCl3", "space_group": "C2/m", "share_of_atoms": 0.333, "formation_energy_eV_per_atom": -0.855, "structure_is_from": "the Materials Project"}, {"formula": "PbCl2", "space_group": "Pnma", "share_of_atoms": 0.25, "formation_energy_eV_per_atom": -1.389, "structure_is_from": "the Materials Project"}], "energy_above_that_mixture_meV_per_atom": 121}, "notes_on_the_results": {"notes": ["The crystal's relaxation moved far from the starting structure.", "Through its 6 Cl, Tl shares edges with 2 Tl, and corners with 4 Pb and 4 Mn. Through its 6 Cl, Pb shares edges with 2 Mn, and corners with 8 Tl. Through its 6 Cl, Mn shares edges with 2 Pb, and corners with 8 Tl.", "Occupations of the d shells' natural orbitals, out of 1 for each spin, with U = 1.7 eV on Mn: Mn, majority 1.00 × 3, 0.97, 0.96 and minority 0.11, 0.10, 0.03 × 3.", "The electrons with a U may settle in several states, and this is the lowest that a search found in this cell.", "The crystal comes out as a metal with its U, which suits insulators: a U favours moments, and an order of charges or orbitals that would open a gap can be missed."]}, "run_times": {"relaxation_and_ground_state": ["The learned potential PET-OMat, first guess at the structure, which DFT may not use (12 atoms): 10 s on 4 vCPUs (AMD EPYC).", "r²SCAN+U+rVV10 single point, 8 runs (spin-polarised): from 9 s (24 atoms, 8 k-points, light settings) to 16 s (12 atoms, 36 k-points) on 4 vCPUs (AMD EPYC), summing to 1.7 min.", "r²SCAN+U+rVV10 single point, 21 runs (spin-polarised): from 4 s (12 atoms, 54 k-points, light settings) to 32 s (24 atoms, 128 k-points) on 16 vCPUs (AMD EPYC), summing to 2.7 min.", "r²SCAN+U+rVV10 search for the lowest filling of the orbitals, 2 runs (spin-polarised, light settings): 15 s (12 atoms, 8 k-points) and 27 s (24 atoms, 6 k-points) on 4 vCPUs (AMD EPYC).", "r²SCAN+U+rVV10 relaxation, 3 runs (spin-polarised): from 22 s (12 atoms, 48 k-points, 13 steps) to 22 s (24 atoms, 60 k-points, 5 steps) on 16 vCPUs (AMD EPYC), summing to 66 s.", "r²SCAN+U+rVV10 single point with band energies (24 atoms, 128 k-points, bands at 148 k-points, spin-polarised): 57 s on 16 vCPUs (AMD EPYC).", "r²SCAN+U+rVV10 single point with density of states (24 atoms, 30 k-points, 240-point k-mesh for the density of states, spin-polarised): 27 s on 16 vCPUs (AMD EPYC).", "r²SCAN+U+rVV10+SOC single point with density of states (24 atoms, 30 k-points, 240-point k-mesh for the density of states): 87 s on 16 vCPUs (AMD EPYC).", "Together these used 1.9 vCPU-hours."]}}